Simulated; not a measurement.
{"formula": "KC6OF5·2H2O", "space_group": "C2/c", "property": "band gap under pressure", "method": {"name": "r²SCAN+rVV10, from cells of slightly less and more volume with the shape and atoms relaxed, at 0 K", "program": "dft", "known_error": "In our tests of r²SCAN on nine mostly stiff crystals without moments, the gap's dE/d ln V was on average 1.0 eV from the measured one and its dE/dP 7 meV per GPa, though a soft crystal's error per GPa can be many times that."}, "notes": ["The remaining notes are on the crystal's structure and ground state.", "The gap in r²SCAN+rVV10 is typically 20 to 30% too narrow, by our tests."], "caution": "Some of these results are doubtful; see the notes after them.", "structure": {"cell": {"a": 9.208, "b": 18.147, "c": 6.775, "beta": 132.77}, "sites": [["K", "4e", 0, 0.0684, 0.25], ["H", "8f", 0.1616, 0.4772, 0.7464], ["H", "8f", 0.1628, 0.4634, 0.0833], ["C", "4e", 0, 0.6471, 0.25], ["C", "4e", 0, 0.8041, 0.25], ["C", "8f", 0.0674, 0.2348, 0.6496], ["C", "8f", 0.0682, 0.311, 0.6517], ["O", "4e", 0, 0.5752, 0.25], ["O", "8f", 0.2496, 0.4895, 0.2552], ["F", "4e", 0, 0.8781, 0.25], ["F", "8f", 0.135, 0.1981, 0.5538], ["F", "8f", 0.1404, 0.3467, 0.5602]], "relaxed_in": "r²SCAN+rVV10", "starting_structure": "a calculated one from the Materials Cloud three-dimensional crystals database, as copied in the data set Massive Atomic Diversity"}, "values": {"gap_slope_with_pressure_meV_per_GPa": -1.9, "gap_slope_with_log_volume_eV": 0.04, "least_direct_gap_slope_with_log_volume_eV": 0.04, "hydrostatic_bulk_modulus_GPa": 22.7}, "ground_state": {"method": "r²SCAN+rVV10", "program": "dft", "energy_above_hull_meV_per_atom": 336, "band_gap_eV": 2.77, "magnetic_order": "none"}, "notes_on_the_results": {"notes": ["With 2% less and more volume (steps of 0.02 in ln V), and the shape and atoms relaxed, the pressure changes by +0.49 and −0.42 GPa, which is a bulk modulus of 22.7 GPa. Each 1% of volume changes a by 0.35%, b by 0.24% and c by 0.30%, and the angles too.", "The r²SCAN+rVV10 gap changes by −1 meV when squeezed and by +1 meV when stretched, so dE/d ln V is 0.04 eV and dE/dP is −1.9 meV per GPa.", "The gap stays direct, so the least direct gap has nearly the same slope.", "A slope of under 1 eV in the volume is within the method's error, so even its sign is unsure."]}, "run_times": {"this_property": ["r²SCAN+rVV10 relaxation in a fixed cell, 9 runs (38 atoms, 96 k-points): from 23 s (2 steps) to 3.2 min (7 steps) on 16 vCPUs (Intel Xeon), summing to 10 min.", "r²SCAN+rVV10 single point with band energies, 3 runs (38 atoms, 24 k-points, bands at 58 k-points): 9 to 20 s each on 16 vCPUs (Intel Xeon), summing to 47 s.", "Together these used 3.0 vCPU-hours."]}}